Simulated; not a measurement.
{"formula": "MgInF6", "space_group": "Fm-3m", "property": "magnetic moments under pressure", "method": {"name": "r²SCAN, from cells of slightly less and more volume with the shape and atoms relaxed, at 0 K", "program": "dft", "known_error": "In our tests of r²SCAN on three strongly magnetic metals, the net moment's fall with pressure was within 12% of the measured one in two of them, but three times too small in YFe₂, and in 29 crystals whose d ln m/d ln V was 1 or more, another meta-GGA found no magnetic order in half, and typically differed by a factor of two in the rest."}, "notes": ["The remaining notes are on the crystal's structure and ground state.", "r²SCAN can give a metal moments that are too large, or that the real one lacks, and can choose the wrong order."], "caution": "The crystal's structure or ground state is in some doubt; see the notes after the results.", "values": {"log_moment_slope_with_log_volume": 0.04, "hydrostatic_bulk_modulus_GPa": 72.4}, "structure": {"cell": {"a": 8.061}, "sites": [["Mg", "4a", 0, 0, 0], ["In", "4b", 0.5, 0.5, 0.5], ["F", "24e", 0.2433, 0, 0]], "relaxed_in": "r²SCAN", "starting_structure": "a calculated one from the Alexandria database"}, "ground_state": {"method": "r²SCAN", "program": "dft", "energy_above_hull_meV_per_atom": 167, "magnetic_order": "ferromagnetic"}, "notes_on_the_results": {"notes": ["With 2% less and more volume (steps of 0.02 in ln V), and the shape and atoms relaxed, in the same magnetic order, the pressure changes by +1.52 and −1.38 GPa, which is a bulk modulus of 72.4 GPa.", "The integral of the spin density's size, which is 0.14 μB per atom, changes by −0.07% when squeezed and by +0.07% when stretched, so d ln m/d ln V is 0.04. The net moment doesn't change.", "The remaining notes are on the crystal's structure and ground state.", "The crystal's carriers and moments are those of holes in its anions' p bands. A functional without exact exchange spreads such holes too far, and so can a hybrid on the same symmetric structure. A real crystal would probably trap them, on single anions or in bonds between two, and not be a magnetic metal."]}, "run_times": {"this_property": ["r²SCAN relaxation in a fixed cell, 3 runs (8 atoms, 9×9×9 k-mesh, spin-polarised): from 9 s (1 step) to 10 s (3 steps) on 16 vCPUs, summing to 28 s."]}}